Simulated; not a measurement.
{"series": "Reduction of Mo(V) with n × chloride, at a net charge of −1, to Mo(IV), with no proton", "what_changes": "the number of ligands, n", "about": "These values are gathered from the members' own records, and the series may have further members that aren't given here. A pair of members is compared in the methods that have both. The methods disagree on it if two put it in opposite orders, each by more than any stated margin, and it's otherwise too close to tell if one is within that margin. Signs are counted likewise. A percentage is null where the mean size is within the margin. Agreement between methods doesn't show that they're right.", "quantities": [{"quantity": "standard potential against the hydrogen electrode, in V, with 12 outer waters", "methods_and_checks": ["Single points in def2-TZVPD and SMD water, with any CCSD(T) in a local approximation (DLPNO) and near its basis limit, on B3LYP-D4's structures and vibrations of the lowest forms that a learned potential proposed, at 25 °C. Any CCSD(T) has ωB97M-V's outer waters. All methods share their arrangements, which scatter by about 6 kJ/mol a solute, so small differences between members may be chance. Against 76 potentials that were measured, or follow from measured constants, ωB97M-V's values with 12 outer waters were 0.20 V off on average (34% of their mean size), with a mean error of +0.12. The other methods' average misses were: PBE0-D3(BJ) 0.19, r²SCAN-D4 0.31, CCSD(T) 0.08 (on 12). Between like-charged cases that differ only in the ion or the ligand, the 104 changes were off by 35% of their measured mean size, and 96% of the 83 of 0.2 V or more had the right sign. Within one oxidation state, the 46 changes were off by 14% of their measured mean size, and 100% of the 35 of 0.2 V or more had the right sign. The check of ωB97M-V, whose marks were 0.3 V, 50% and 85%, was passed."], "members": [{"member": "n = 1", "note": "[MoOCl(OH)₃(H₂O)]⁻ + e⁻ ⇌ [MoCl(OH)₅]²⁻.", "ωB97M-V": -0.61, "PBE0-D3(BJ)": -0.63, "r²SCAN-D4": -0.85}, {"member": "n = 2", "note": "[MoOCl₂(OH)₂(H₂O)]⁻ + e⁻ ⇌ [MoCl₂(OH)₄]²⁻.", "ωB97M-V": -0.37, "PBE0-D3(BJ)": -0.42, "r²SCAN-D4": -0.62}], "agreement": {"margin": 0.05, "all methods": {"on_each_member's_sign": {"agree": 2, "disagree": 0}, "on_each_pair's_order": {"agree": 1, "disagree": 0}}, "PBE0-D3(BJ) against ωB97M-V": {"on_each_member's_sign": {"agree": 2, "disagree": 0}, "on_each_pair's_order": {"agree": 1, "disagree": 0}, "mean_difference": -0.035, "mean_absolute_difference_as_percent_of_the_mean_size": 7.1, "mean_absolute_difference_in_changes_between_members_as_percent_of_their_mean_size": 12.5}, "r²SCAN-D4 against ωB97M-V": {"on_each_member's_sign": {"agree": 2, "disagree": 0}, "on_each_pair's_order": {"agree": 1, "disagree": 0}, "mean_difference": -0.245, "mean_absolute_difference_as_percent_of_the_mean_size": 50.0, "mean_absolute_difference_in_changes_between_members_as_percent_of_their_mean_size": 4.2}}}, {"quantity": "standard potential against the hydrogen electrode, in V, with no outer waters", "methods_and_checks": ["Single points in def2-TZVPD and SMD water, with any CCSD(T) in a local approximation (DLPNO) and near its basis limit, on B3LYP-D4's structures and vibrations of the lowest forms that a learned potential proposed, at 25 °C. Each species' form was chosen by ωB97M-V, allowing for outer waters, and so needn't be its lowest without them, or in another method. Against 76 potentials that were measured, or follow from measured constants, ωB97M-V's values with no outer waters were 0.47 V off on average (83% of their mean size), with a mean error of +0.43. The other methods' average misses were: PBE0-D3(BJ) 0.36, r²SCAN-D4 0.27, LC-ωPBE-D3(BJ) 0.44, CCSD(T) 0.29 (on 12). Between like-charged cases that differ only in the ion or the ligand, the 104 changes were off by 29% of their measured mean size, and 99% of the 83 of 0.2 V or more had the right sign. Within one oxidation state, the 46 changes were off by 18% of their measured mean size, and 100% of the 35 of 0.2 V or more had the right sign. The check of ωB97M-V, whose marks were 0.3 V, 50% and 85%, was missed."], "members": [{"member": "n = 1", "note": "[MoOCl(OH)₃(H₂O)]⁻ + e⁻ ⇌ [MoCl(OH)₅]²⁻.", "ωB97M-V": -0.95, "PBE0-D3(BJ)": -1.24, "r²SCAN-D4": -1.42, "LC-ωPBE-D3(BJ)": -1.05}, {"member": "n = 2", "note": "[MoOCl₂(OH)₂(H₂O)]⁻ + e⁻ ⇌ [MoCl₂(OH)₄]²⁻.", "ωB97M-V": -0.66, "PBE0-D3(BJ)": -0.94, "r²SCAN-D4": -1.12, "LC-ωPBE-D3(BJ)": -0.77}], "agreement": {"margin": 0.05, "all methods": {"on_each_member's_sign": {"agree": 2, "disagree": 0}, "on_each_pair's_order": {"agree": 1, "disagree": 0}}, "PBE0-D3(BJ) against ωB97M-V": {"on_each_member's_sign": {"agree": 2, "disagree": 0}, "on_each_pair's_order": {"agree": 1, "disagree": 0}, "mean_difference": -0.285, "mean_absolute_difference_as_percent_of_the_mean_size": 35.4, "mean_absolute_difference_in_changes_between_members_as_percent_of_their_mean_size": 3.4}, "r²SCAN-D4 against ωB97M-V": {"on_each_member's_sign": {"agree": 2, "disagree": 0}, "on_each_pair's_order": {"agree": 1, "disagree": 0}, "mean_difference": -0.465, "mean_absolute_difference_as_percent_of_the_mean_size": 57.8, "mean_absolute_difference_in_changes_between_members_as_percent_of_their_mean_size": 3.4}, "LC-ωPBE-D3(BJ) against ωB97M-V": {"on_each_member's_sign": {"agree": 2, "disagree": 0}, "on_each_pair's_order": {"agree": 1, "disagree": 0}, "mean_difference": -0.105, "mean_absolute_difference_as_percent_of_the_mean_size": 13.0, "mean_absolute_difference_in_changes_between_members_as_percent_of_their_mean_size": 3.4}}}]}